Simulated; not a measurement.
{"formula": "TiPt8", "space_group": "I4/mmm", "property": "electric field gradients and quadrupole couplings", "method": {"name": "r²SCAN", "program": "dft", "known_error": "In our tests on 74 crystals, 83 quadrupole couplings of various elements lay typically 10% from the measured ones, and within 25% four times in five, though small ones can be far off."}, "notes": ["The gradients are for atoms at rest. Vzz is the tensor's principal value of largest size. A coupling is the size of eQVzz/h, for the isotope's tabulated quadrupole moment Q (Stone, IAEA, INDC(NDS)-0833, 2021). A site's number counts its element's sites in the structure's order.", "Spin–orbit coupling is left out, which can move the gradients at and beside Pt. In our tests it moved some heavy elements' by next to nothing, and Bi's in Bi₂Se₃ by over half."], "caution": "Some of these results are doubtful; see the notes after them.", "structure": {"cell": {"a": 8.346, "c": 3.915}, "sites": [["Ti", "2a", 0, 0, 0], ["Pt", "8h", 0.3382, 0.3382, 0], ["Pt", "8i", 0.3289, 0, 0]], "relaxed_in": "r²SCAN", "starting_structure": "a measured one from the Crystallography Open Database"}, "values": {"sites": {"Ti": {"Vzz_1e21_V_per_m2": -0.47, "asymmetry": 0.0, "Vzz_axis": "along c", "isotope": "49Ti", "quadrupole_coupling_size_MHz": 2.78, "highest_NQR_line_MHz": 0.596}, "Pt1": {"Vzz_1e21_V_per_m2": null}, "Pt2": {"Vzz_1e21_V_per_m2": null}}}, "ground_state": {"method": "r²SCAN", "program": "dft", "energy_above_hull_meV_per_atom": 0, "magnetic_order": "none"}, "notes_on_the_results": {"notes": ["In 10²¹ V/m², Vzz comes out as −4.42 (asymmetry 0.11) at Pt1 and +1.83 (asymmetry 0.46) at Pt2. That isn't given as a value, since it's what is left of large parts that cancel, on which our codes have disagreed."]}, "run_times": {"this_property": ["r²SCAN single point with electric field gradients (9 atoms, 3,000 k-points): 10 s on 16 vCPUs (AMD EPYC).", "r²SCAN single point with electric field gradients (9 atoms, 1,440 k-points): 24 s on 4 vCPUs (AMD EPYC).", "Together these used 4.3 vCPU-minutes."]}}